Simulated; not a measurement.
{"series": "In in place of Ga at the dislocations of GaP", "what_changes": "the dislocation", "about": "These values are gathered from the members' own records, and the series may have further members that aren't given here. A pair of members is compared in the methods that have both. The methods disagree on it if two put it in opposite orders, each by more than any stated margin, and it's otherwise too close to tell if one is within that margin. Signs are counted likewise. A percentage is null where the mean size is within the margin. Agreement between methods doesn't show that they're right.", "quantities": [{"quantity": "the binding energy at the best place found, with the Fermi level at mid-gap unless a note says otherwise, in eV (positive for attraction)", "methods_and_checks": ["Plane-wave PAW DFT, on periodic arrays of dislocations 1 to 4 nm apart. r²SCAN relaxed the structures, and the other methods are single points. This kind of calculation missed its small check against measurements. In Si, r²SCAN binds neutral O 44% and neutral B 90% more strongly than measured, and neutral Au 53% more weakly, though measurements average over sites. A weaker check of sites, mostly against images of nitride alloys, passed with 9 of 10: in eight cases in GaN, AlN and diamond (four from one experiment) r²SCAN puts the solute on the observed side of the core, as its size alone would, and in GaN it picks the dislocation that gathers more Al, but not the one that gathers more Mg. Binding energies in other hosts, and the charge levels, are unchecked."], "members": [{"member": "90° Shockley partial (Ga core; double period)", "r²SCAN": 0.32, "HSE06": 0.3, "dielectric-dependent r²SCAN hybrid": 0.32}, {"member": "90° Shockley partial (P core; double period)", "note": "Its charge is −2 at the core and 0 in the perfect crystal. In r²SCAN the clean cell would itself take up charge at that Fermi level, so the neutral line isn't the true reference there. Its record lists other doubts."}, {"member": "30° Shockley partial (Ga core)", "r²SCAN": 0.24, "HSE06": 0.23, "dielectric-dependent r²SCAN hybrid": 0.24}, {"member": "30° Shockley partial (P core)", "r²SCAN": 0.26, "HSE06": 0.25, "dielectric-dependent r²SCAN hybrid": 0.27}, {"member": "perfect 60° dislocation (Ga core)", "r²SCAN": 0.42, "HSE06": 0.4, "dielectric-dependent r²SCAN hybrid": 0.42}, {"member": "perfect 60° dislocation (P core)", "r²SCAN": 0.56, "HSE06": 0.54, "dielectric-dependent r²SCAN hybrid": 0.57}, {"member": "Lomer edge dislocation (Ga core)", "note": "Its record lists doubts.", "r²SCAN": 0.53, "HSE06": 0.51, "dielectric-dependent r²SCAN hybrid": 0.53}, {"member": "Lomer edge dislocation (P core)", "note": "Its record lists doubts.", "r²SCAN": 0.66, "HSE06": 0.63, "dielectric-dependent r²SCAN hybrid": 0.66}, {"member": "perfect screw dislocation (glide set)", "r²SCAN": 0.33, "HSE06": 0.31, "dielectric-dependent r²SCAN hybrid": 0.33}]}]}